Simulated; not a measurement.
{"formula": "CuAl3As2Se2", "space_group": "P-4m2", "property": "lattice thermal conductivity", "of": {"temperature_K": 300}, "method": {"name": "the phonons' Boltzmann equation with three-phonon, four-phonon and isotope scattering, and wave-like tunnelling between branches, on forces from r²SCAN", "program": "The DFT code, phono3py 4.13 and FourPhonon 1.3, with our own scripts for the force constants", "known_error": "In our test of r²SCAN near 300 K on 44 crystals that are bonded in three dimensions, it lay typically 13% above single crystals' measured values and 50% above polycrystals', and one in ten was off by a factor of 2."}, "notes": ["The crystal is taken as perfectly ordered, and any mixing of its elements on one kind of site, as in a solid solution, would usually lower the conductivity, and greatly if their masses differ widely.", "The conductivity is a mean over directions, for the perfect lattice as it is at 0 K, whether or not that survives to this temperature.", "The force constants were fitted to the forces in 140 randomly displaced supercells, with Born charges found by perturbation theory with r²SCAN.", "The strongest bonds set the cubic forces' share, which says little of a loosely held atom.", "The carriers' medians are weighted by the heat that each mode carries, and that of the free path needn't be the product of the other two. These medians follow whichever modes still carry the heat, so more scattering can raise them.", "The carriers' speed along a direction is only its part that way, and the figures that name no direction are of the mean.", "Branches are counted from the lowest at each wavevector.", "The phonons' mesh has 1,445 wavevectors, and a listed mode's share of the heat is that of all its equivalent wavevectors together. The modes nearest Γ also stand for the longer waves that the mesh misses, so their shares, and those of the lowest frequencies, depend on the mesh. The four-phonon rates are sampled at random, so the lifetime and share of a mode that is scattered mostly that way can be far off.", "Tunnelling between branches is in the conductivity, and is left out of the shares of the heat and of the medians.", "The grains' walls are taken to scatter every phonon. The values by axis within one grain have the bulk crystal's tunnelling.", "Wavevectors q are in the reciprocal axes of the conventional cell.", "The remaining notes are on the crystal's structure and ground state.", "r²SCAN puts Cu's and Ag's filled d levels too high, so such a compound's gap is typically 0.6 to 1.1 eV too narrow, and can close."], "structure": {"cell": {"a": 3.972, "c": 11.271}, "sites": [["Cu", "1a", 0, 0, 0], ["Al", "1d", 0, 0, 0.5], ["Al", "2f", 0.5, 0.5, 0.2469], ["As", "2g", 0, 0.5, 0.3728], ["Se", "2g", 0, 0.5, 0.8779]], "relaxed_in": "r²SCAN", "starting_structure": "a calculated one, made by putting other elements into a structure from the Materials Project or the Crystallography Open Database and relaxing it with the learned potential PET-OMat"}, "values": {"conductivity_W_per_m_K": 10, "conductivity_by_axis_W_per_m_K": {"a": 12, "b": 12, "c": 5.6}, "isotopically_pure_conductivity_W_per_m_K": 10, "conductivity_in_100_nm_grains_W_per_m_K": 5.0, "conductivity_by_axis_within_one_100_nm_grain_W_per_m_K": {"a": 6.5, "b": 6.5, "c": 1.9}, "frequency_below_which_heat_is_carried_in_100_nm_grains_cm-1": {"50%": 85, "90%": 157}, "percent_of_heat_by_the_lowest_three_branches_in_100_nm_grains": 36, "lattice_thermal_diffusivity_mm2_per_s": 6.0, "isochoric_heat_capacity_MJ_per_m3_K": 1.68, "heat_carriers": {"median_free_path_nm": 83, "median_speed_km_per_s": 2.5, "median_lifetime_ps": 32, "percent_of_heat_capacity_that_carries_half_the_heat": 0.78}, "heat_carriers_along_the_best_direction": {"median_speed_km_per_s": 2.0, "median_lifetime_ps": 27, "percent_of_heat_capacity_that_carries_half_the_heat": 0.77}, "heat_carriers_along_the_worst_direction": {"median_speed_km_per_s": 2.6, "median_lifetime_ps": 89, "percent_of_heat_capacity_that_carries_half_the_heat": 0.07}, "frequency_below_which_heat_is_carried_cm-1": {"50%": 46, "90%": 116}, "percent_of_heat_by_frequency_cm-1": {"0 to 20": 12, "20 to 40": 32, "40 to 60": 14, "60 to 80": 9, "80 to 100": 14, "100 to 120": 9, "120 to 140": 3, "140 to 160": 1, "over 160": 5}, "percent_of_heat_by_branch": {"1": 25, "2": 24, "3": 12, "4": 9, "5": 8, "6": 5, "7 to 24": 16}, "modes_that_carry_the_most_heat": [{"branch": 1, "at": "q = (1/17, 0, 0)", "equivalent_wavevectors": 4, "frequency_cm-1": 11, "speed_km_per_s": 2.3, "lifetime_ps": 880, "percent_of_heat": 4.9}, {"branch": 2, "at": "q = (1/17, 0, 0)", "equivalent_wavevectors": 4, "frequency_cm-1": 17, "speed_km_per_s": 3.4, "lifetime_ps": 360, "percent_of_heat": 4.4}, {"branch": 1, "at": "q = (1/17, 1/17, 0)", "equivalent_wavevectors": 4, "frequency_cm-1": 21, "speed_km_per_s": 3.1, "lifetime_ps": 410, "percent_of_heat": 3.8}, {"branch": 3, "at": "q = (1/17, 0, 0)", "equivalent_wavevectors": 4, "frequency_cm-1": 28, "speed_km_per_s": 5.3, "lifetime_ps": 100, "percent_of_heat": 3.2}, {"branch": 2, "at": "q = (1/17, 0, 1/5)", "equivalent_wavevectors": 8, "frequency_cm-1": 22, "speed_km_per_s": 2.8, "lifetime_ps": 180, "percent_of_heat": 3.0}, {"branch": 1, "at": "q = (1/17, 0, 1/5)", "equivalent_wavevectors": 8, "frequency_cm-1": 21, "speed_km_per_s": 2.6, "lifetime_ps": 200, "percent_of_heat": 3.0}, {"branch": 1, "at": "q = (1/17, 1/17, 1/5)", "equivalent_wavevectors": 8, "frequency_cm-1": 21, "speed_km_per_s": 2.3, "lifetime_ps": 220, "percent_of_heat": 2.1}, {"branch": 3, "at": "q = (1/17, 0, 1/5)", "equivalent_wavevectors": 8, "frequency_cm-1": 42, "speed_km_per_s": 5.1, "lifetime_ps": 35, "percent_of_heat": 2.0}], "heat_capacity_weighted_anharmonic_linewidth_percent_of_frequency": 1.1, "cubic_forces_at_classical_thermal_displacements_percent_of_harmonic": 18, "four_phonon_percent_of_heat_carrying_phonons_scattering": 17, "tunnelling_percent_of_conductivity": 1}, "ground_state": {"method": "r²SCAN", "program": "dft", "energy_above_hull_meV_per_atom": 10, "magnetic_order": "none"}, "notes_on_the_results": {"notes": ["The conductivity would be 22% higher without four-phonon scattering, and 1% lower in the relaxation-time approximation.", "Our own correction for the longest sound waves, which phono3py's mesh samples poorly, gives 13% of the conductivity.", "By the fitted force constants, the lowest optical mode at Γ is 61 cm⁻¹, moving the atoms mostly perpendicular to c, with 43% of its kinetic energy on Cu, 33% on Se and 16% on As; and the lowest mode of the waves that double the cell, at Z, is 41 cm⁻¹, moving the atoms mostly perpendicular to c, with 30% of its kinetic energy on Cu, 29% on Se, 29% on As and 12% on Al.", "A separate calculation of its harmonic spectrum, by frozen waves, found no imaginary mode at its own wavevectors."]}, "run_times": {"this_property": ["Drawing of randomly displaced supercells: 1 s on 4 vCPUs (AMD EPYC).", "r²SCAN single point, 68 runs: from 8 s (40 atoms, 2×2×2 k-mesh) to 19 s (40 atoms, 18 k-points) on 16 vCPUs, summing to 14 min.", "r²SCAN single point, 76 runs: from 12 s (24 atoms, 12 k-points) to 38 s (32 atoms, 12 k-points) on 4 vCPUs (AMD EPYC), summing to 30 min.", "r²SCAN DFPT permittivity and Born charges with their ground state (8 atoms, 128 k-points, further k-points of its own for the field's response): 95 s on 4 vCPUs (Intel Xeon 6975P-C).", "phono3py and FourPhonon, phonon Boltzmann transport with three-phonon scattering and randomly sampled four-phonon processes, after a fit of force constants to given forces (8 atoms, 1,445 three-phonon q-points): 4.2 min on 16 vCPUs (Intel Xeon).", "Together these used 7.0 vCPU-hours."]}}